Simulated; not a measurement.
{"formula": "LaCo2B2", "space_group": "I4/mmm", "property": "relaxed structure and formation energy", "method": {"name": "r²SCAN", "program": "dft", "known_error": "On alloys and other crystals with few anions or none in our tests, it missed measured formation enthalpies by 0.05 eV per atom and volumes by 1.5% on average."}, "notes": ["A learned potential took the relaxation's first steps, and DFT finished it. No distortion of lower symmetry was looked for, except any that an order of spins or orbitals brings, so the crystal may be unstable against one.", "The hull is built from a list of measured and predicted phases of these elements, in the same method. Most of those were relaxed by a learned potential and then loosely by DFT, which in a few left the potential's cell as it was.", "In our tests the cohesive energies of 22 transition metals missed by 0.4 eV per atom on average, and a compound carries its elements' errors in proportion.", "The states at the Fermi level are averaged over about 0.1 eV.", "The formation energy is relative to double hcp La, ferromagnetic fcc Co (lower in r²SCAN than its usual form) and α-rhombohedral B.", "r²SCAN puts the magnetic metals Cr, Fe and Co too low in energy beside many of their compounds, so one that has been made can seem unstable, most of all where that element is among its competing phases. In our tests, the formation energies of CoSb, Co₂P, Zr₂Co, HfCo₂, FeGe, FeSi and Cr₃Si lay about 0.1 to 0.2 eV per atom above measured ones, but those of Pt's alloys with Cr or Fe (CrPt₃, FePt, FePt₃ and Fe₃Pt) lay about as far below."], "caution": "Some of these results are doubtful; see the notes after them.", "values": {"formation_energy_eV_per_atom": -0.437, "energy_above_hull_meV_per_atom": 0, "cohesive_energy_eV_per_atom": 5.59, "band_gap_eV": 0.0, "states_at_fermi_level_per_eV_per_atom": 0.4, "unenhanced_sommerfeld_coefficient_mJ_per_K2_per_mol_of_atoms": 0.95, "density_g_per_cm3": 7.01, "volume_Å3_per_atom": 13.19, "magnetic_order": "none", "dimensions_of_bonding": 3, "is_polar": false, "nearest_neighbours_Å": {"Co–B": 1.97, "La–B": 3.07}, "neighbours": {"La": "10 B (8 at 3.07 and 2 at 3.40 Å), 8 Co at 3.13 Å and 4 La at 3.58 Å", "Co": "4 B at 1.97 Å, 4 Co at 2.53 Å and 4 La at 3.13 Å", "B": "4 Co at 1.97 Å and 4 La at 3.07 Å"}, "lowest_mixture_of_other_formulas": [{"formula": "La2Co5B4", "space_group": "Fmmm", "share_of_atoms": 0.761, "formation_energy_eV_per_atom": -0.352, "structure_is_by_analogy": true}, {"formula": "LaCoB", "space_group": "P4/nmm", "share_of_atoms": 0.139, "formation_energy_eV_per_atom": -0.372, "structure_is_from": "OQMD"}, {"formula": "La2CoB10", "space_group": "Pbam", "share_of_atoms": 0.1, "formation_energy_eV_per_atom": -0.621, "structure_is_from": "Alexandria"}], "energy_above_that_mixture_meV_per_atom": -56}, "measured": ["Measurements find no magnetic order, down to 2 K, by magnetic susceptibility, on a polycrystal (Mizoguchi et al., arXiv:1103.0597, 2011).", "Measured: band gap 0 eV (metallic, no gap)."], "structure": {"cell": {"a": 3.58, "c": 10.29}, "sites": [["La", "2a", 0, 0, 0], ["Co", "4d", 0, 0.5, 0.25], ["B", "4e", 0, 0, 0.3306]], "relaxed_in": "r²SCAN", "before_relaxation": {"source": "a calculated one from the Materials Project", "space_group": "I4/mmm", "cell": {"a": 3.585, "c": 10.248}, "sites": [["La", "2a", 0, 0, 0], ["Co", "4d", 0, 0.5, 0.25], ["B", "4e", 0, 0, 0.3312]]}}, "notes_on_the_results": {"notes": ["Learned potentials relaxed some other structures of this formula and put them higher, and DFT didn't calculate them, so one may still be lower. The nearest is in space group P2_1/c, and is estimated to lie about 45 meV per atom higher.", "The relaxed crystal is itself among the listed phases, one from the Materials Project, and the Materials Project or the COD lists a sample in its space group.", "No lower state came from starting with parallel or opposed spins."]}, "run_times": {"relaxation_and_ground_state": ["r²SCAN single point, 10 runs: from 7 s (5 atoms, 512 k-points, light settings) to 37 s (5 atoms, 512 k-points, spin-polarised, light settings) on 4 vCPUs, summing to 3.8 min.", "r²SCAN relaxation (5 atoms, 576 k-points, 6 steps): 23 s on 4 vCPUs (AMD EPYC).", "r²SCAN single point with band energies (5 atoms, 800 k-points, bands at 284 k-points): 14 s on 4 vCPUs (Intel Xeon).", "Together these used 18 vCPU-minutes."]}}